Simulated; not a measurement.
{"series": "Responses to fields and strains: ZrO2 with 2 X on cation sites, in a cell of 32 formula units, as a (111) film at +1% strain", "what_changes": "the element X", "about": "These values are gathered from the members' own records, and the series may have further members that aren't given here. A pair of members is compared in the methods that have both. The methods disagree on it if two put it in opposite orders, each by more than any stated margin, and it's otherwise too close to tell if one is within that margin. Signs are counted likewise. A percentage is null where the mean size is within the margin. Agreement between methods doesn't show that they're right.", "quantities": [{"quantity": "the polar phase's static permittivity normal to the film", "methods_and_checks": ["DFT, for one domain at 0 K, from structures that the learned potential PET-MAD proposed. Each functional has its own relaxations. Against measurements, the static permittivity of stress-free cells in r²SCAN+rVV10 had errors of −31 to +145% (8 values) in HfO2 and its alloys and −11 to +27% (6 values) in ZrO2 and its alloys."], "members": [{"member": "Si", "note": "In r²SCAN+rVV10 the polar cell lies 26% of the way from the pure phase to the tetragonal phase, so its piezoelectric constants can be far from an undistorted one's.", "r²SCAN+rVV10": 27.7, "PBEsol": 29.2, "LDA": 27.5}, {"member": "Ge", "r²SCAN+rVV10": 28.7, "r²SCAN": 30.1, "PBEsol": 29.5, "LDA": 27.4}, {"member": "Ce", "r²SCAN+rVV10": 27.0, "r²SCAN": 28.0, "PBEsol": 28.4, "LDA": 26.5}, {"member": "Ti", "r²SCAN+rVV10": 27.8, "r²SCAN": 29.1, "PBEsol": 29.2, "LDA": 26.9}], "agreement": {"margin": 0.3, "all methods": {"on_each_member's_sign": {"agree": 4, "disagree": 0}, "on_each_pair's_order": {"agree": 3, "disagree": 0, "too_close_to_tell": 3}}, "PBEsol against r²SCAN+rVV10": {"on_each_member's_sign": {"agree": 4, "disagree": 0}, "on_each_pair's_order": {"agree": 3, "disagree": 0, "too_close_to_tell": 3}, "mean_difference": 1.27, "mean_absolute_difference_as_percent_of_the_mean_size": 4.6, "mean_absolute_difference_in_changes_between_members_as_percent_of_their_mean_size": 40.4}, "LDA against r²SCAN+rVV10": {"on_each_member's_sign": {"agree": 4, "disagree": 0}, "on_each_pair's_order": {"agree": 4, "disagree": 0, "too_close_to_tell": 2}, "mean_difference": -0.725, "mean_absolute_difference_as_percent_of_the_mean_size": 2.6, "mean_absolute_difference_in_changes_between_members_as_percent_of_their_mean_size": 71.2}, "r²SCAN against r²SCAN+rVV10": {"on_each_member's_sign": {"agree": 3, "disagree": 0}, "on_each_pair's_order": {"agree": 3, "disagree": 0}, "mean_difference": 1.23, "mean_absolute_difference_as_percent_of_the_mean_size": 4.4, "mean_absolute_difference_in_changes_between_members_as_percent_of_their_mean_size": 23.5}}}, {"quantity": "the polar phase's e33, in C/m²", "methods_and_checks": ["DFT, for one domain at 0 K, from structures that the learned potential PET-MAD proposed. Each functional has its own relaxations. Signs are for an axis along the polarisation, as counted from the fluorite structure. This quantity wasn't checked against measurements in HfO2 or ZrO2."], "members": [{"member": "Si", "note": "In r²SCAN+rVV10 the polar cell lies 26% of the way from the pure phase to the tetragonal phase, so its piezoelectric constants can be far from an undistorted one's.", "r²SCAN+rVV10": -1.36, "PBEsol": -1.23, "LDA": -1.74}, {"member": "Ge", "r²SCAN+rVV10": -1.94, "r²SCAN": -1.88, "PBEsol": -1.81, "LDA": -1.94}, {"member": "Ce", "r²SCAN+rVV10": -1.62, "r²SCAN": -1.47, "PBEsol": -1.51, "LDA": -1.68}, {"member": "Ti", "r²SCAN+rVV10": -2.07, "r²SCAN": -1.78, "PBEsol": -1.98, "LDA": -2.2}], "agreement": {"margin": 0.015, "all methods": {"on_each_member's_sign": {"agree": 4, "disagree": 0}, "on_each_pair's_order": {"agree": 4, "disagree": 2}}, "PBEsol against r²SCAN+rVV10": {"on_each_member's_sign": {"agree": 4, "disagree": 0}, "on_each_pair's_order": {"agree": 6, "disagree": 0}, "mean_difference": 0.115, "mean_absolute_difference_as_percent_of_the_mean_size": 6.6, "mean_absolute_difference_in_changes_between_members_as_percent_of_their_mean_size": 5.7}, "LDA against r²SCAN+rVV10": {"on_each_member's_sign": {"agree": 4, "disagree": 0}, "on_each_pair's_order": {"agree": 5, "disagree": 1}, "mean_difference": -0.143, "mean_absolute_difference_as_percent_of_the_mean_size": 8.2, "mean_absolute_difference_in_changes_between_members_as_percent_of_their_mean_size": 49.4}, "r²SCAN against r²SCAN+rVV10": {"on_each_member's_sign": {"agree": 3, "disagree": 0}, "on_each_pair's_order": {"agree": 2, "disagree": 1}, "mean_difference": 0.167, "mean_absolute_difference_as_percent_of_the_mean_size": 8.9, "mean_absolute_difference_in_changes_between_members_as_percent_of_their_mean_size": 51.1}}}, {"quantity": "the polar phase's d33 with its plane clamped, in pm/V", "methods_and_checks": ["DFT, for one domain at 0 K, from structures that the learned potential PET-MAD proposed. Each functional has its own relaxations. Signs are for an axis along the polarisation, as counted from the fluorite structure. This quantity wasn't checked against measurements in HfO2 or ZrO2."], "members": [{"member": "Si", "note": "In r²SCAN+rVV10 the polar cell lies 26% of the way from the pure phase to the tetragonal phase, so its piezoelectric constants can be far from an undistorted one's.", "r²SCAN+rVV10": 0.41, "PBEsol": 0.84, "LDA": 0.34}, {"member": "Ge", "r²SCAN+rVV10": -1.85, "r²SCAN": -1.98, "PBEsol": -1.82, "LDA": -1.04}, {"member": "Ce", "r²SCAN+rVV10": -2.3, "r²SCAN": -2.51, "PBEsol": -2.01, "LDA": -1.59}, {"member": "Ti", "r²SCAN+rVV10": -1.97, "r²SCAN": -2.14, "PBEsol": -1.59, "LDA": -0.81}], "agreement": {"margin": 0.05, "all methods": {"on_each_member's_sign": {"agree": 4, "disagree": 0}, "on_each_pair's_order": {"agree": 5, "disagree": 1}}, "PBEsol against r²SCAN+rVV10": {"on_each_member's_sign": {"agree": 4, "disagree": 0}, "on_each_pair's_order": {"agree": 5, "disagree": 1}, "mean_difference": 0.282, "mean_absolute_difference_as_percent_of_the_mean_size": 17.3, "mean_absolute_difference_in_changes_between_members_as_percent_of_their_mean_size": 15.6}, "LDA against r²SCAN+rVV10": {"on_each_member's_sign": {"agree": 4, "disagree": 0}, "on_each_pair's_order": {"agree": 5, "disagree": 1}, "mean_difference": 0.652, "mean_absolute_difference_as_percent_of_the_mean_size": 42.1, "mean_absolute_difference_in_changes_between_members_as_percent_of_their_mean_size": 45.9}, "r²SCAN against r²SCAN+rVV10": {"on_each_member's_sign": {"agree": 3, "disagree": 0}, "on_each_pair's_order": {"agree": 3, "disagree": 0}, "mean_difference": -0.17, "mean_absolute_difference_as_percent_of_the_mean_size": 8.3, "mean_absolute_difference_in_changes_between_members_as_percent_of_their_mean_size": 17.8}}}, {"quantity": "the tetragonal phase's static permittivity normal to the film, with its fourfold axis at about 55° to the film's normal", "methods_and_checks": ["DFT, for one domain at 0 K, from structures that the learned potential PET-MAD proposed. Each functional has its own relaxations. Against measurements, the static permittivity of stress-free cells in r²SCAN+rVV10 had errors of −31 to +145% (8 values) in HfO2 and its alloys and −11 to +27% (6 values) in ZrO2 and its alloys."], "members": [{"member": "Si", "note": "In r²SCAN+rVV10, r²SCAN and PBEsol the tetragonal cell has distorted with the cell's own period, and only 40 to 53% of the Hf and Zr that could have eight bonds keep them. That can halve its permittivity. The other methods are in a less distorted form.", "r²SCAN+rVV10": 30.5, "r²SCAN": 31.1, "PBEsol": 31.7, "LDA": 28.4}, {"member": "Ge", "r²SCAN+rVV10": 32.7, "r²SCAN": 34.3, "PBEsol": 34.2, "LDA": 31.5}, {"member": "Ce", "r²SCAN+rVV10": 38.9, "r²SCAN": 41.5, "PBEsol": 40.4, "LDA": 34.8}, {"member": "Ti", "note": "In r²SCAN and PBEsol the tetragonal cell has distorted with the cell's own period, and only 73% of the Hf and Zr that could have eight bonds keep them. That can halve its permittivity. The other methods are in a less distorted form.", "r²SCAN+rVV10": 38.9, "r²SCAN": 41.4, "PBEsol": 40.1, "LDA": 36.7}], "agreement": {"margin": 0.4, "all methods": {"on_each_member's_sign": {"agree": 4, "disagree": 0}, "on_each_pair's_order": {"agree": 5, "disagree": 0, "too_close_to_tell": 1}}, "r²SCAN against r²SCAN+rVV10": {"on_each_member's_sign": {"agree": 4, "disagree": 0}, "on_each_pair's_order": {"agree": 5, "disagree": 0, "too_close_to_tell": 1}, "mean_difference": 1.82, "mean_absolute_difference_as_percent_of_the_mean_size": 5.2, "mean_absolute_difference_in_changes_between_members_as_percent_of_their_mean_size": 22.0}, "PBEsol against r²SCAN+rVV10": {"on_each_member's_sign": {"agree": 4, "disagree": 0}, "on_each_pair's_order": {"agree": 5, "disagree": 0, "too_close_to_tell": 1}, "mean_difference": 1.35, "mean_absolute_difference_as_percent_of_the_mean_size": 3.8, "mean_absolute_difference_in_changes_between_members_as_percent_of_their_mean_size": 3.8}, "LDA against r²SCAN+rVV10": {"on_each_member's_sign": {"agree": 4, "disagree": 0}, "on_each_pair's_order": {"agree": 5, "disagree": 0, "too_close_to_tell": 1}, "mean_difference": -2.4, "mean_absolute_difference_as_percent_of_the_mean_size": 6.8, "mean_absolute_difference_in_changes_between_members_as_percent_of_their_mean_size": 28.0}}}, {"quantity": "the monoclinic phase's static permittivity normal to the film, with its long axis (when stress-free) at about 55° to the film's normal, its twofold axis at about 55° to the film's normal and the normal within its obtuse angle", "methods_and_checks": ["DFT, for one domain at 0 K, from structures that the learned potential PET-MAD proposed. Each functional has its own relaxations. Against measurements, the static permittivity of stress-free cells in r²SCAN+rVV10 had errors of −31 to +145% (8 values) in HfO2 and its alloys and −11 to +27% (6 values) in ZrO2 and its alloys."], "members": [{"member": "Ce", "r²SCAN+rVV10": 23.8, "r²SCAN": 24.1, "PBEsol": 24.4, "LDA": 22.9}, {"member": "Ti", "r²SCAN+rVV10": 24.5, "r²SCAN": 24.9, "PBEsol": 25.1, "LDA": 23.4}], "agreement": {"margin": 0.2, "all methods": {"on_each_member's_sign": {"agree": 2, "disagree": 0}, "on_each_pair's_order": {"agree": 1, "disagree": 0}}, "r²SCAN against r²SCAN+rVV10": {"on_each_member's_sign": {"agree": 2, "disagree": 0}, "on_each_pair's_order": {"agree": 1, "disagree": 0}, "mean_difference": 0.35, "mean_absolute_difference_as_percent_of_the_mean_size": 1.4, "mean_absolute_difference_in_changes_between_members_as_percent_of_their_mean_size": 14.3}, "PBEsol against r²SCAN+rVV10": {"on_each_member's_sign": {"agree": 2, "disagree": 0}, "on_each_pair's_order": {"agree": 1, "disagree": 0}, "mean_difference": 0.6, "mean_absolute_difference_as_percent_of_the_mean_size": 2.5, "mean_absolute_difference_in_changes_between_members_as_percent_of_their_mean_size": 0.0}, "LDA against r²SCAN+rVV10": {"on_each_member's_sign": {"agree": 2, "disagree": 0}, "on_each_pair's_order": {"agree": 1, "disagree": 0}, "mean_difference": -1.0, "mean_absolute_difference_as_percent_of_the_mean_size": 4.1, "mean_absolute_difference_in_changes_between_members_as_percent_of_their_mean_size": 28.6}}}]}